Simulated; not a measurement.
{"formula": "Sr2FeAlO5", "space_group": "Cmc2_1", "property": "altermagnetism and spin splitting", "method": {"name": "r²SCAN+U (U = 2.5 eV on Fe)", "program": "dft", "known_error": "Its classing of a given order agreed with a second analysis for all 137 antiferromagnets in our tests, so it is as sure as the calculated order and structure."}, "notes": ["The remaining notes are on the crystal's structure and ground state.", "In our tests on oxides, the gap in r²SCAN with a U missed measured ones by 0.5 eV on average, and was about as often too wide as too narrow.", "r²SCAN+U can choose the wrong magnetic order, or give one to a crystal that really has none."], "structure": {"cell": {"a": 3.205, "b": 14.14, "c": 10.3}, "sites": [["Sr", "4a", 0, 0.1095, 0], ["Sr", "4a", 0, 0.1336, 0.3684], ["Fe", "4a", 0, 0.2176, 0.6547], ["Al", "4a", 0, 0.4416, 0.2344], ["O", "4a", 0, 0.0488, 0.6555], ["O", "4a", 0, 0.2893, 0.0326], ["O", "4a", 0, 0.3191, 0.2858], ["O", "4a", 0, 0.3487, 0.6774], ["O", "4a", 0, 0.4994, 0.3838]], "relaxed_in": "r²SCAN+U (U = 2.5 eV on Fe)", "starting_structure": "a calculated one from the Alexandria database"}, "values": {"is_altermagnet": false, "largest_spin_moment_within_a_sphere_μB": 3.8, "best_other_order_less_best_altermagnet_meV_per_magnetic_atom": -9.8}, "ground_state": {"method": "r²SCAN+U", "program": "dft", "energy_above_hull_meV_per_atom": 90, "magnetic_order": "antiferromagnetic"}, "notes_on_the_results": {"notes": ["In the calculated order, spins are opposed in all of the Fe–Fe pairs at 3.20 Å. The real crystal's pattern can be another.", "It isn't an altermagnet, since a translation takes one spin's atoms to the other's, which makes the two spins' bands the same at every k-point. Of the orders that were searched, the best altermagnet lies 9.8 meV per Fe higher. That compares the best order of each sort on the structure and k-points of the search's rougher runs, and so leaves out what each gains by relaxing."]}}